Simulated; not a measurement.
{"formula": "Cu2C2N3H2Cl2", "space_group": "Imma", "property": "relaxed structure and formation energy", "method": {"name": "r²SCAN", "program": "dft", "known_error": "On compounds other than oxides and halides in our tests, it missed measured formation enthalpies by 0.06 eV per atom and volumes by 1.6% on average. Its competing phases and elements may have used any of our builds. Put on one zero, their energies agreed within 0.13 meV per atom in nine of ten, but about one magnetic run in fifty ended in another state."}, "notes": ["A learned potential took the relaxation's first steps, and DFT finished it. No distortion of lower symmetry was looked for, except any that an order of spins or orbitals brings, so the crystal may be unstable against one.", "The hull is built from a list of measured and predicted phases of these elements, in the same method. Most of those were relaxed by a learned potential and then loosely by DFT, which in a few left the potential's cell as it was.", "In our tests the cohesive energies of 22 transition metals missed by 0.4 eV per atom on average, and a compound carries its elements' errors in proportion.", "An organic compound can lie far above the hull and still keep, since its bonds change only over high barriers.", "A label such as Cu1 counts that element's sites, in the structure's order.", "The formation energy is relative to fcc Cu, graphite, N₂ molecules, H₂ molecules and Cl₂ molecules.", "Another structure of this formula may hold other molecules, as an isomer does, and then isn't a form of the same compound.", "r²SCAN binds monovalent Cu in halides too weakly against divalent Cu and the metal, by 0.3 to 0.5 eV for each Cu atom in our tests against measurement. So it makes the real CuCl, CuBr and CuI unstable, and halides with less Cu too stable.", "Without a U, r²SCAN can turn an insulating salt or complex with moments into a metal.", "r²SCAN can give a metal moments that are too large, or that the real one lacks, and can choose the wrong order."], "caution": "Some of these results are doubtful; see the notes after them.", "values": {"formation_energy_eV_per_atom": -0.201, "energy_above_hull_meV_per_atom": 150, "cohesive_energy_eV_per_atom": 4.26, "band_gap_eV": 0.0, "states_at_fermi_level_per_eV_per_atom": 0.06, "unenhanced_sommerfeld_coefficient_mJ_per_K2_per_mol_of_atoms": 0.13, "density_g_per_cm3": 3.05, "volume_Å3_per_atom": 13.16, "magnetic_order": "ferromagnetic", "kind_of_order_is_decided_in_this_method": false, "net_moment_μB_per_formula_unit": 1.0, "dimensions_of_bonding": 3, "is_polar": false, "nearest_neighbours_Å": {"C–H": 1.08, "C–N": 1.32, "Cu–N": 1.92, "Cu–Cl": 2.23}, "neighbours": {"Cu1": "2 N at 1.92 Å (180° apart) and 4 Cl at 2.60 Å [CuN₂Cl₄ octahedron, angles 85 to 95°]", "Cu2": "1 N at 1.92 Å and 2 Cl at 2.23 Å [CuNCl₂ trigonal plane]", "C": "1 H at 1.08 Å and 2 N at 1.32 and 1.35 Å (N–C–N 111°)", "N1": "2 C at 1.35 Å (104° apart) and 1 Cu at 1.92 Å", "N2": "1 C at 1.32 Å, 1 N at 1.36 Å (C–N–N 107°) and 1 Cu at 1.92 Å", "H": "1 C at 1.08 Å", "Cl": "3 Cu (1 at 2.23 and 2 at 2.60 Å)"}, "shortest_distances_of_other_pairs_Å": {"Cu–Cu": 3.37}, "lowest_mixture_of_other_formulas": [{"formula": "NH4Cl", "space_group": "P-43m", "share_of_atoms": 0.273, "formation_energy_eV_per_atom": -0.664, "structure_is_from": "the Materials Project"}, {"formula": "Cu3Cl4", "space_group": "I-42m", "share_of_atoms": 0.239, "formation_energy_eV_per_atom": -0.693, "structure_is_from": "OQMD"}, {"formula": "N2", "space_group": "Pa-3", "share_of_atoms": 0.227, "formation_energy_eV_per_atom": -0.016, "structure_is_from": "the Materials Project"}, {"formula": "C", "share_of_atoms": 0.182}, {"formula": "Cu", "share_of_atoms": 0.08}], "energy_above_that_mixture_meV_per_atom": 150}, "measured": ["Measured at an unlisted temperature: a = 6.764 Å, b = 6.981 Å and c = 12.338 Å (Zhai et al., Crystal Growth & Design, 2006; COD 4511460). The relaxed volume is 0.6% smaller. In the measured cell, the relaxed fractional coordinates put every atom but H within 0.09 Å of its measured place, and every H within 0.18 Å. A measured place of H is often rough, above all where it was found with X-rays, which hardly see H and put it too near the atom that it is bonded to.", "Measured: volume 13.24 Å³/atom (293 K, diffraction)."], "structure": {"cell": {"a": 6.732, "b": 7.097, "c": 12.119}, "sites": [["Cu", "4c", 0.25, 0.25, 0.25], ["Cu", "4e", 0, 0.25, 0.7174], ["C", "8i", 0.1574, 0.25, 0.4898], ["N", "4e", 0, 0.25, 0.5586], ["N", "8i", 0.1011, 0.25, 0.3854], ["H", "8i", 0.19, 0.25, 0.9839], ["Cl", "8h", 0, 0.0035, 0.1738]], "relaxed_in": "r²SCAN", "before_relaxation": {"source": "a measured one from the Crystallography Open Database", "space_group": "Imma", "cell": {"a": 6.764, "b": 6.981, "c": 12.338}, "sites": [["Cu", "4c", 0.25, 0.25, 0.25], ["Cu", "4e", 0, 0.25, 0.7106], ["C", "8i", 0.1558, 0.25, 0.487], ["N", "4e", 0, 0.25, 0.5541], ["N", "8i", 0.101, 0.25, 0.3839], ["H", "8i", 0.2133, 0.25, 0.99], ["Cl", "8h", 0, 0.0057, 0.1738]]}}, "notes_on_the_results": {"notes": ["The states at the Fermi level are averaged over about 0.1 eV. Its bands overlap so little that this average may be what gives it most of them, so they and the Sommerfeld coefficient are only rough.", "Through its 2 N and 4 Cl, Cu1 shares edges with 2 Cu, and corners with 4 Cu (Cu–Cl–Cu 109°). Through its 1 N and 2 Cl, Cu2 shares corners with 4 Cu (Cu–Cl–Cu 109°). That count leaves out C.", "Another structure of this formula, a measured one (COD 4350530) in space group Pnna, lies 3 meV per atom below the crystal, which counts as a tie, and has nearly the same volume.", "The magnetic order is undecided, since the lowest states are too close to rank with confidence.", "Any gap is under 0.05 eV, as the valence and conduction bands touch or nearly do. They are at most 0.04 eV apart."]}, "run_times": {"relaxation_and_ground_state": ["r²SCAN single point, 2 runs (22 atoms): 17 s (135 k-points, light settings) and 21 s (32 k-points, spin-polarised) on 4 vCPUs (AMD EPYC).", "r²SCAN single point, 11 runs (spin-polarised): from 12 s (22 atoms, 128 k-points, light settings) to 50 s (44 atoms, 64 k-points, light settings) on 16 vCPUs (AMD EPYC), summing to 4.6 min.", "r²SCAN relaxation (22 atoms, 128 k-points, spin-polarised, 8 steps): 26 s on 16 vCPUs (AMD EPYC).", "r²SCAN single point with band energies, 2 runs (22 atoms, 300 k-points, spin-polarised): 19 s (bands at 8 k-points) and 36 s (bands at 141 k-points) on 16 vCPUs (AMD EPYC).", "Together these used 98 vCPU-minutes."]}}